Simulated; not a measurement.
{"formula": "SrLa2Ni", "space_group": "R3m", "property": "optical response and colour of a metal", "method": {"name": "r²SCAN", "program": "dft", "known_error": "In our tests on 21 metals, its reflectance near 633 nm missed the measured one by 4 percentage points in the median, but by 19 to 28 in copper, TiN and AuAl₂, and in an earlier test by 38 in VN."}, "notes": ["The spectrum is that of independent particles, without local fields or spin–orbit coupling. The free electrons' damping isn't calculated, but taken as 0.1 eV. The transitions between bands are smeared by 0.1 eV, and their lifetimes, which would smooth peaks and dips, are left out.", "A reflectance is a flat surface's at normal incidence, and the colour is that of its mirror reflection in daylight. They and ε are means over polarisations. The film is free-standing and has that mean ε, and the sunlight is AM1.5G. The sphere is far smaller than the wavelength, and a value for a range is a mean over photon energy. The dip is the lowest clear local minimum from 390 to 750 nm, and its place is only rough.", "These are the figures of the magnetic order that is given, and can change much with that order. The plasma energy and colour can be far off if the moments are false. r²SCAN misplaces the f levels of La, so the transitions from or to them are unreliable.", "The lowest plasmon is taken as the first energy at which ε₁ rises through zero with an ε₂ under 2, or under 5 if that zero is sharp. The strongest peak of energy loss can lie far higher. Over 8 eV ε₁ often grazes zero, so the plasmon can be many eV wide, and another zero could have counted. Its energy hasn't been tested against measurement."], "caution": "The crystal's structure or ground state is in some doubt; see the notes after the results.", "values": {"unscreened_plasma_energy_of_free_electrons_eV": 2.38, "least_unscreened_plasma_energy_over_polarisations_eV": 2.07, "polarisation_of_plasmon_and_onset": "across c", "lowest_plasmon_eV": 9.13, "interband_onset_eV": null, "reflectance_percent": {"450 nm": 46, "550 nm": 47, "633 nm": 57, "650 nm": 58}, "permittivity_at_633_nm": {"ε1": -5.4, "ε2": 12}, "dip_in_reflectance": {"wavelength_nm": 460, "reflectance_percent": 46}, "interband_ε2": {"0.5 eV": 60, "0.75 eV": 44, "1 eV": 32, "1.25 eV": 24, "1.5 eV": 18, "2 eV": 11, "3 eV": 9.1, "5 eV": 2.6}, "plasmonic_quality_−ε1/ε2_at_633_nm": 0.45, "colour_CIELAB": {"L*": 76, "a*": 6, "b*": 4, "C*": 7}, "sunlight_absorbed_by_an_opaque_piece_percent": 43, "daylight_through_a_10_nm_film_percent": 40, "width_of_hyperbolic_range_eV": 0.0, "absorption_of_a_small_sphere_in_water_um2_per_um3": {"400 to 700 nm": 26, "700 to 1350 nm": 6.6}, "mean_interband_ε2_from_800_to_2500_nm": 34}, "structure": {"cell": {"a": 4.165, "c": 30.291}, "sites": [["Sr", "3a", 0, 0, 0], ["La", "3a", 0, 0, 0.2176], ["La", "3a", 0, 0, 0.4516], ["Ni", "3a", 0, 0, 0.8354]], "relaxed_in": "r²SCAN", "starting_structure": "a calculated one from the Alexandria database"}, "ground_state": {"method": "r²SCAN", "program": "dft", "energy_above_hull_meV_per_atom": 72, "magnetic_order": "ferromagnetic", "kind_of_order_is_decided_in_this_method": false}, "notes_on_the_results": {"notes": ["The free electrons' plasma energy is 2.38 eV (2.5 across c and 2.1 along c). The plasmon is given for light polarised across c, where the crystal conducts best. With the transitions between bands, the lowest plasmon lies at 9.13 eV, where that polarisation's ε₁ rises through zero and ε₂, with the free electrons' part, is 0.68.", "Up to 8 eV, the mean ε₂ of the transitions between bands has a local peak of 2.8 at 6.8 eV. For light polarised across c, the ε₂ of the transitions between bands is already over 1 at 0.3 eV, the lowest energy that is looked at, so no onset is given. A clear window, in which it stays under 1 just above the plasmon, is looked for only where the plasmon lies under 5 eV.", "At 633 nm, depending on the polarisation, it reflects 59% across c and 53% along c, a contrast of 6 points.", "Between 0.5 and 5 eV, a small sphere of it in water absorbs with its most prominent peak at 4.88 eV, where its cross-section for each volume is 165 μm² per μm³ and ε is −2.4 + 2.6i for the polarisation that absorbs most. The sphere's plasmon needs ε₁ near −3.5 and a small ε₂.", "From 1.04 eV to 1.32 eV, ε₁ is negative for one polarisation and positive for another, and that is the widest of several such stretches. But to count as hyperbolic it has to be larger in size than ε₂ in both, and no such range is 0.05 eV wide. Within that stretch it comes nearest at 1.20 eV, where ε is −11 + 27i across c and 1.5 + 22i along c.", "The remaining notes are on the crystal's structure and ground state.", "The magnetic order is undecided, since a rougher run with opposed spins, which are slight within the atomic spheres, ended near or below parallel spins and wasn't followed up. DFT often gives a metal weak moments that the real one lacks, so this one's may not be real."]}, "run_times": {"this_property": ["r²SCAN single point with independent-particle optics (4 atoms, 1,728 k-points, 102 bands, k·p interpolation between the k-points, spin-polarised): 77 s on 16 vCPUs (AMD EPYC)."]}}